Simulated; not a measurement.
{"formula": "LaCoTcO6", "space_group": "P312", "property": "band gap", "method": {"name": "HSE06, without phonons or spin–orbit coupling", "program": "dft", "known_error": "In our one test on a magnet of a 4d or 5d metal HSE06's gap was about 2 eV wider than the measured one, and in 44 magnetic insulators of 3d metals it missed by 0.7 eV on average."}, "notes": ["Whether the gap is direct is judged in the zone of the magnetic cell, which is twice as large as the crystal's primitive cell and folds its bands.", "If this gap lies between the filled and the empty d levels of Co, HSE06 may overstate it, since in pyrite it sets such levels over 1 eV farther apart than GW does (Zhang and Jiang, 2021, Front. Chem. 9, 747972).", "An atomic sphere holds only a third to three quarters of a 4d or 5d ion's spin.", "The remaining notes are on the crystal's structure and ground state.", "r²SCAN+U can choose the wrong magnetic order, or give one to a crystal that really has none."], "caution": "Some of these results are doubtful; see the notes after them.", "values": {"band_gap_eV": 1.74, "gap_type": "indirect", "least_direct_gap_eV": 1.82, "sizes_of_the_largest_moments_within_atomic_spheres_μB": {"Tc": 0.56}}, "structure": {"cell": {"a": 5.052, "c": 5.131}, "sites": [["La", "1a", 0, 0, 0], ["Co", "1d", "1/3", "2/3", 0.5], ["Tc", "1f", "2/3", "1/3", 0.5], ["O", "6l", 0.0029, 0.3832, 0.7064]], "relaxed_in": "r²SCAN+U (U = 2.3 eV on Co)", "starting_structure": "a calculated one from the Alexandria database"}, "ground_state": {"method": "r²SCAN+U", "program": "dft", "energy_above_hull_meV_per_atom": 79, "band_gap_eV": 0.54, "magnetic_order": "antiferromagnetic"}, "notes_on_the_results": {"notes": ["HSE06 can hold up moments and open a false gap in a compound of a 4d or 5d metal that is really a metal, as many ruthenates and molybdates are."]}, "run_times": {"this_property": ["HSE06 single point with band energies (18 atoms, 32 k-points, bands at 3 k-points, spin-polarised): 73 s on 16 vCPUs (AMD EPYC)."]}}